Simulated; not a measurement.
{"formula": "Y3NiIr2In3", "space_group": "P-62m", "property": "dilute substitutional solute", "of": {"solute": "Ca"}, "method": {"name": "r²SCAN supercell, relaxed in a fixed cell and corrected for its strain", "program": "dft", "known_error": "In pure non-magnetic metals, plain r²SCAN missed 22 measured heats of solution by 0.13 eV on average and up to 0.5, 32 changes of volume by 0.6 Å³ and up to 3.8, with transition metals' the worst, and 18 bindings with a vacancy by 0.07 eV and up to 0.2, and all three heats at saturation were 0.3 to 0.7 eV too high; no compound was checked."}, "notes": ["One atom of Ca took the place of one of Y or In or Ir or Ni in a supercell of 54 atoms that repeats every 10.7 Å, and the atoms were relaxed in the fixed cell. Each of four unlike sites was calculated.", "The values leave out spin–orbit coupling."], "values": {"replaces": "Y", "heat_of_solution_from_its_element_eV": -0.46, "chemical_potential_of_the_replaced_atom_for_that_heat_from_its_element_eV": -1.4, "heat_of_solution_at_saturation_eV": 0.5, "change_of_volume_Å3_per_solute_atom": 1.0}, "structure": {"cell": {"a": 7.486, "c": 3.829}, "sites": [["Y", "3f", 0.4121, 0, 0], ["Ni", "1a", 0, 0, 0], ["Ir", "2d", "1/3", "2/3", 0.5], ["In", "3g", 0.7529, 0, 0.5]], "relaxed_in": "r²SCAN", "starting_structure": "a calculated one from the Open Quantum Materials Database"}, "ground_state": {"method": "r²SCAN", "program": "dft", "energy_above_hull_meV_per_atom": 0, "magnetic_order": "none"}, "notes_on_the_results": {"notes": ["Its heat of solution on Y is −0.46 eV, counted from fcc Ca (space group Fm-3m), so dissolving it gives off heat. That is for the growth of the host that favours the solute most, with a chemical potential, counted from the element at 0 K, of −1.40 eV for Y, in equilibrium with solid YIrIn (structure by analogy) and solid NiIn from the Materials Project. The heat would be 0.28 eV on In, 1.68 eV on Ir and 2.15 eV on Ni, in the growth that favours each. So those differences needn't be site preferences. The Ca prefers the site of Y to that of In by 1.15 eV where the host is grown poorest in Y, the site of Y to that of In by 0.07 eV where it is poorest in In, the site of Y to that of In by 0.12 eV where it is poorest in Ir, and the site of Y to that of In by 0.29 eV where it is poorest in Ni. At saturation the heat on Y is 0.50 eV, with chemical potentials, counted from the elements at 0 K, of −0.63 eV for Ca and −1.07 eV for Y, in equilibrium with solid YNiIr from Alexandria, solid CaIn₂ from the Materials Project and solid Y₂NiIr₃ from Alexandria. That heat depends on how stable solid YNiIr and solid Y₂NiIr₃ really are, for which only a predicted structure was used. The higher the heat at saturation, the less dissolves.", "With the Ca on Y, relaxing moves the nearest atoms: 4 Ir by 0.06 Å outwards; 1 Ni by 0.04 Å outwards; 6 In by 0.02 Å inwards. The Ca stays on the site, and as nearest neighbours has 4 Ir at 3.03 Å, 1 Ni at 3.11 Å and 6 In at 3.17 to 3.28 Å. By the cell's stress and the host's bulk modulus, each atom of Ca would swell the crystal by 1.0 Å³, or 5% of a mean atom's volume. This state has no moments, and no run started with one on the solute.", "On In the Ca would change the volume by +7.5 Å³, and has 2 Ni at 2.75 Å, 2 Ir at 2.94 Å, 2 In at 3.18 Å and 2 Y at 3.33 Å. On Ir it would change the volume by +20.8 Å³, and has 3 In at 3.03 Å, 6 Y at 3.05 to 3.40 Å and 1 Ir at 3.16 Å. On Ni it would change the volume by +24.4 Å³, and has 6 In at 2.91 Å and 3 Y at 3.29 Å.", "No site between the atoms was calculated. Each cell was relaxed again after the Ca had been pushed 0.3 Å off its place, so that no symmetry could hold it. That gained no more than 0.02 eV. A lower form may still have been missed. Zero-point motion and the entropy of vibrations are left out."]}, "run_times": {"this_property": ["Choice of a supercell: 2 s on 16 vCPUs (AMD EPYC).", "r²SCAN single point, 11 runs: from 35 s (9 atoms, 1,050 k-points) to 6.3 min (54 atoms, 3×3×3 k-mesh, spin-polarised) on 16 vCPUs, summing to 30 min.", "r²SCAN relaxation in a fixed cell, 12 runs (54 atoms, 3×3×3 k-mesh): from 30 s to 4.0 min (both of those: 6 steps) on 16 vCPUs, summing to 23 min.", "Together these used 14 vCPU-hours.", "Its runs, timed or not, include those on the perfect crystal, but not any shared ones behind its elements' energies and its competing phases."]}}